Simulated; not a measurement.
{"formula": "MgCrRh4In2", "space_group": "P4/mmm", "property": "magnetocrystalline anisotropy and orbital moments", "method": {"name": "r²SCAN with spin–orbit coupling, in the projected form, by second variation, summed by tetrahedra", "program": "dft", "known_error": "On 20 ferromagnetic metals in our tests, given their measured structures and orders, it had the measured easy direction for 16 and the anisotropy constant within a factor of two for 10, but another order can reverse its sign. r²SCAN has no unique form for spins that can tilt. On 60 random magnets with small cells, in the DFT code but with smearing, older PAW data and coarser k-meshes, the spin–orbit part in its multicollinear form, which we trust less, differed from the projected form's by a median of 21%, and had the other sign for 6. In the projected form, second variation came within 10% of self-consistent runs for 56 of the 58 of those that had both."}, "notes": ["In the calculated order, spins are opposed in half of the Cr–Cr pairs at 4.43 Å and in 2/3 at 6.26 Å. The real crystal's pattern can be another.", "The anisotropy is for 0 K, and includes the dipolar energy. We haven't tested the orbital moments against measurements.", "The remaining notes are on the crystal's structure and ground state.", "r²SCAN puts the magnetic metals Cr, Fe and Co too low in energy beside many of their compounds, so one that has been made can seem unstable, most of all where that element is among its competing phases.", "r²SCAN can give a metal moments that are too large, or that the real one lacks, and can choose the wrong order."], "values": {"anisotropy_constant_MJ_per_m3": 0.65, "anisotropy_energy_meV_per_magnetic_atom": 0.5, "easy_axis": "c", "hard_axis": "b", "direction_is_clear_of_the_k_point_error": true, "orbital_moments_μB": {"spins along c": {"Cr": 0.008, "Rh": 0.011}, "spins along a": {"Cr": 0.006, "Rh": 0.007}}}, "structure": {"cell": {"a": 4.427, "c": 6.267}, "sites": [["Mg", "1a", 0, 0, 0], ["Cr", "1d", 0.5, 0.5, 0.5], ["Rh", "4i", 0, 0.5, 0.2555], ["In", "1b", 0, 0, 0.5], ["In", "1c", 0.5, 0.5, 0]], "relaxed_in": "r²SCAN", "starting_structure": "a calculated one from the Open Quantum Materials Database"}, "ground_state": {"method": "r²SCAN", "program": "dft", "energy_above_hull_meV_per_atom": 18, "magnetic_order": "antiferromagnetic"}, "notes_on_the_results": {"notes": ["Spin–orbit coupling is added to the collinear state by second variation. In r²SCAN the spin moments within atomic spheres are Cr ±3.04; Rh ±0.07 and 0.00 μB.", "The easiest direction is c. Spins along a cost 0.50 meV per magnetic atom more, and along b, the hardest, 0.89. The barrier between the first two is K = 0.65 MJ/m³, to within about 0.11 from the k-points and how they are summed. The order has less symmetry than the crystal, and this is for the domain whose spins are reversed by the shortest step along b and kept by that along a.", "In meV per magnetic atom, the energy along a less that along c is made of +0.338 from spin–orbit coupling in second variation with smearing, +0.168 from removing the smearing and −0.009 from the dipolar fields between the atoms (without a sample's shape). Half the change in each element's spin–orbit energy is Mg +0.001, Cr +0.019, Rh +0.222, In +0.108. That splits what two elements cause together equally between them, and would add up to the first part if second order were exact.", "Orbital moments are means over a site's atoms, projected on orthogonalised (Löwdin) atomic orbitals, in second variation, and positive where parallel to the atom's spin.", "The dipolar part is summed over the spin density of the run without spin–orbit coupling. It leaves out each atom's field on itself, taking an atom to be all the points that lie nearest to it.", "In its projected form, r²SCAN sees the spin density only along the direction that is being tested, so a tilt of the spins away from that direction has no exchange field.", "The finest k-mesh has 5,832 points. The directions' energies are summed on it by tetrahedra, which have no smearing but converge more slowly with the k-mesh. The density, the spin and orbital moments and the elements' shares have a Gaussian smearing of 0.1 eV. The PAW data and the cutoff, of 528 eV, are the defaults of the DFT code."]}, "run_times": {"this_property": ["r²SCAN single point (16 atoms, 216 k-points, spin-polarised): 50 s on 8 vCPUs (Intel Xeon).", "NumPy and SciPy, dipolar sum over the spin density: 7 s on 8 vCPUs (Intel Xeon).", "r²SCAN single point with force-theorem magnetic anisotropy, continued from the converged state, 2 runs (16 atoms, 216 k-points, spin-polarised): 8.8 min (1,728-point k-mesh for the non-self-consistent bands) and 15 min (5,832-point k-mesh for the non-self-consistent bands) on 8 vCPUs (Intel Xeon).", "Together these used 3.3 vCPU-hours."]}}